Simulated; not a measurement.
{"formula": "BaCa2Si3O9", "space_group": "P-1", "property": "point defect", "of": {"defect": "La on Ba's site"}, "method": {"name": "r²SCAN supercell at one k-point, searched from several starting structures in PBEsol, relaxed in VASP, given its energies by single points in our DFT code, corrected for its size, and set against HSE06's band edges", "program": "VASP 6.6.1 for the supercells' structures, with our DFT code for their energies, our DFT code for the band edges and the permittivity, and pydefect 0.10.1 for the correction", "known_error": "Twenty donors' levels were 0.15 eV from measured ones on average, but the seven deeper than 0.1 eV were 0.4 off and the worst 1.4; formation energies were 0.5 eV off for Schottky and Frenkel pairs, nearly all in halides, and a like calculation of neutral oxygen vacancies was 0.8 eV off. All those tests but the oxygen vacancies' had VASP's energies for the supercells, and not our DFT code's. The cells weren't relaxed again in our DFT code, which would usually change the energies only slightly."}, "notes": ["Charges from +1 to −3 were calculated, in a supercell of 90 atoms whose images lie 10.5 Å apart. There, at one mean-value k-point, away from Γ, VASP relaxed 23 defect structures with PBEsol, and then, with r²SCAN, the best at each charge that the defect held. A relaxation stops, often at its first step in the second functional, once it is predicted to gain under 4 meV more in the first or 8 meV in the second, and that gain is counted. One that runs out of steps may have up to 50 meV left. The size correction (after Kumagai and Oba) uses a static permittivity of 8.8 to 12.1 by axis.", "Where La has a partly filled d or f shell, its levels are less sure, since r²SCAN misplaces such a shell.", "This La has its usual valence at a charge of +1, so at −2 the last electrons may be trapped on the host's atoms beside it. Only the nearest neighbours are listed, so longer bonds may be left out. HSE06 often makes so wide a gap too narrow, by a few tenths of an eV or, in the widest, by over 2 eV, so levels may lie further from one edge or both than is given, and one just inside the true gap may be missed. The edges' error also passes into the formation energies of charged states, and of those with a shallow or localised carrier.", "The remaining notes are on the crystal's structure and ground state.", "The gap in r²SCAN is typically 20 to 30% too narrow, by our tests."], "caution": "Some of these results are doubtful; see the notes after them.", "structure": {"cell": {"a": 6.693, "b": 6.759, "c": 9.622, "alpha": 88.28, "beta": 69.79, "gamma": 77.73}, "sites": [["Ba", "2i", 0.1691, 0.4515, 0.1514], ["Ca", "2i", 0.2261, 0.9379, 0.8277], ["Ca", "2i", 0.2749, 0.2208, 0.4891], ["Si", "2i", 0.2306, 0.7351, 0.4809], ["Si", "2i", 0.2917, 0.9413, 0.1951], ["Si", "2i", 0.3766, 0.4036, 0.7764], ["O", "2i", 0.0385, 0.6407, 0.5866], ["O", "2i", 0.138, 0.8618, 0.3548], ["O", "2i", 0.1534, 0.0087, 0.0892], ["O", "2i", 0.2275, 0.601, 0.8755], ["O", "2i", 0.2337, 0.2669, 0.7366], ["O", "2i", 0.337, 0.8729, 0.5557], ["O", "2i", 0.4001, 0.1134, 0.2328], ["O", "2i", 0.4252, 0.5454, 0.3722], ["O", "2i", 0.4826, 0.7298, 0.1242]], "relaxed_in": "r²SCAN", "starting_structure": "a measured one from the Crystallography Open Database"}, "values": {"host_band_gap_eV": 6.51, "stable_charges": [1, 0], "further_charges_may_be_stable": true, "transition_levels": [{"charges": "+1/0", "above_valence_band_eV": null, "below_conduction_band_eV": null}], "formation_energy_with_fermi_level_at_valence_band_top_eV": {"+1": -3.44, "0": null}, "formation_energy_with_fermi_level_in_mid_gap_eV": -0.19, "growth_for_these_energies": {"favours_the_defect": "most", "chemical_potentials_from_elements_at_0_K_eV": {"La": -3.25, "Ba": -2.67}, "in_equilibrium_with": ["elemental Si", "solid CaSiO₃ from the Materials Project", "solid La₂Si₂O₇ from the Materials Project", "solid CaLa₄Si₃O₁₃ from the Materials Project"]}, "unpaired_electrons": {"+1": 0, "0": 1}}, "ground_state": {"method": "r²SCAN", "program": "our DFT code", "energy_above_hull_meV_per_atom": 0, "magnetic_order": "none"}, "notes_on_the_results": {"notes": ["Aligned by the mean electrostatic potential, HSE06's valence-band top lies 0.81 eV below r²SCAN's, and its conduction-band bottom 0.24 eV above r²SCAN's, whose gap is 5.47 eV with the supercell's settings. Unless it is said below, a deep level stays put while those edges move, so its depth changes by that edge's shift.", "The formation energies and levels are from single points in our DFT code with r²SCAN, at the same k-point, on the structures that VASP relaxed: the perfect cell's and the defect's at charges of +1, 0, −1, −2 and −3. The elements' energies are our DFT code's too, as the chemical potentials are. The structures, the spins, the orbitals that decide which states count and the relaxation that follows a capture are VASP's. So are r²SCAN's own gap and band edges above.", "At a charge of +1, it has 7 O at 2.33 to 2.88 Å, where Ba had 8 O at 2.55 to 3.10 Å (of which 1 O is now 3.26 Å away), and lies 0.3 Å off the site. At a charge of 0, with one unpaired electron and 77% of the atoms' spin on one La, it has 7 O at 2.46 to 2.84 Å, where Ba had 8 O at 2.55 to 3.10 Å (of which 1 O is now 3.36 Å away), and lies 0.4 Å off the site. At a charge of −2, with one unpaired electron and 62% of the atoms' spin on one La, it has 6 O at 2.43 to 2.69 Å, where Ba had 8 O at 2.55 to 3.10 Å (of which 2 O are now 3.19 to 3.37 Å away), and lies 0.5 Å off the site, and one O atom has moved 1.2 Å off its site.", "At a charge of −1 it or the atoms near it can rearrange, but the best such structure that was found misses being stable by 0.04 eV where it comes nearest: it has 7 O at 2.36 to 3.15 Å, where Ba had 8 O at 2.55 to 3.10 Å (of which 1 O is now 3.97 Å away), and lies 0.3 Å off the site, and one O atom has moved 1.1 Å away from the defect's site.", "The following capture's numbers are only for information, and aren't settled, since the energy of one of its two charges isn't. At a charge of 0 the defect can capture a hole from the valence-band top, which frees 5.67 eV. The atoms then move, by 3.0 amu^½ Å in mass-weighted distance, and give 1.14 eV to phonons, so the emission peaks at 4.54 eV. Of that relaxation, 0.44 eV is the correction for the cell's size, mostly for the ions' polarisation beyond it. The motion and its forces are only those within the cell. By the forces that set off that motion, the phonons' mean energy is 64 meV, and so the Huang–Rhys factor is 18. That makes the band 0.64 eV wide at half its height in the cold, and 0.69 eV at 300 K. The two states' parabolas cross 4.5 eV up, which is the classical barrier to capture without light. Any error in HSE06's gap passes into these energies.", "At a charge of 0 the electron settles on La, whose empty 4f levels r²SCAN puts too low, so that charge's energy and levels aren't settled. At a charge of −2 the electron settles on La, whose empty 4f levels r²SCAN puts too low, so that charge's energy and levels aren't settled. Whether a charge more negative than 0 is stable isn't known, since that turns on an energy that this method can't give.", "These numbers aren't settled, and are only for information. With the Fermi level at the valence-band top, the formation energy came out at 2.23 eV at a charge of 0, 8.40 eV at −1, 14.49 eV at −2 and 21.16 eV at −3. Counted from the valence-band top, the runs put the level (+1/0) at 5.67 eV and the level (0/−2) at 6.13 eV.", "O₂ is taken as no richer than at 1000 K and 1 bar, and all else is at 0 K. With the Fermi level less than 3.44 eV above the valence-band top its energy is below zero, so it would form until it had pushed the Fermi level back.", "Since r²SCAN puts La's 4f levels too low, the charge of 0 may not be stable at all."]}, "run_times": {"this_property": ["Our DFT code, r²SCAN single point (30 atoms, 24 k-points): 13 s on 4 vCPUs (AMD EPYC).", "Our DFT code, HSE06 single point with band energies (30 atoms, 18 k-points, bands at 3 k-points): 3.0 min on 16 vCPUs (AMD EPYC).", "Our DFT code, r²SCAN single point with band energies (30 atoms, 60 k-points, bands at 4 k-points): 13 s on 16 vCPUs (AMD EPYC).", "Our DFT code, r²SCAN DFPT Γ-point phonons, permittivity and Born charges with their ground state (30 atoms, 24 k-points, further k-points of its own for the field's response): 80 s on 16 vCPUs (AMD EPYC).", "pydefect, finite-size charge corrections, 26 runs: 2 to 3 s each on 4 vCPUs, summing to 56 s.", "Our DFT code, r²SCAN single point, 6 runs (90 atoms, 1 k-point): from 17 s to 1.8 min (spin-polarised, charged cell) on 4 vCPUs, summing to 5.5 min.", "Its runs, timed or not, include those on the perfect crystal, and any on an element, but not those behind its hull of competing phases."]}}